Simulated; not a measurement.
{"formula": "ScNiGa2", "space_group": "Cmcm", "property": "relaxed structure and formation energy", "method": {"name": "r²SCAN", "program": "dft", "known_error": "On alloys and other crystals with few anions or none in our tests, it missed measured formation enthalpies by 0.05 eV per atom and volumes by 1.5% on average."}, "notes": ["A learned potential took the relaxation's first steps, and DFT finished it. No distortion of lower symmetry was looked for, except any that an order of spins or orbitals brings, so the crystal may be unstable against one.", "The hull is built from a list of measured and predicted phases of these elements, in the same method. Most of those were relaxed by a learned potential and then loosely by DFT, which in a few left the potential's cell as it was.", "In our tests the cohesive energies of 22 transition metals missed by 0.4 eV per atom on average, and a compound carries its elements' errors in proportion.", "The states at the Fermi level are averaged over about 0.1 eV.", "Our list of phases has no other structure of this formula, so none was compared."], "structure": {"cell": {"a": 4.015, "b": 9.507, "c": 6.41}, "sites": [["Sc", "4c", 0, 0.0755, 0.25], ["Ni", "4c", 0, 0.7931, 0.25], ["Ga", "8f", 0, 0.3621, 0.0506]], "relaxed_in": "r²SCAN", "before_relaxation": {"source": "a measured one from the Crystallography Open Database", "space_group": "Cmcm", "cell": {"a": 4.037, "b": 9.552, "c": 6.467}, "sites": [["Sc", "4c", 0, 0.085, 0.25], ["Ni", "4c", 0, 0.796, 0.25], ["Ga", "8f", 0, 0.364, 0.05]]}}, "values": {"formation_energy_eV_per_atom": -0.686, "energy_above_hull_meV_per_atom": 0, "cohesive_energy_eV_per_atom": 4.28, "band_gap_eV": 0.0, "states_at_fermi_level_per_eV_per_atom": 0.37, "unenhanced_sommerfeld_coefficient_mJ_per_K2_per_mol_of_atoms": 0.86, "density_g_per_cm3": 6.6, "volume_Å3_per_atom": 15.29, "magnetic_order": "none", "dimensions_of_bonding": 3, "is_polar": false, "nearest_neighbours_Å": {"Ni–Ga": 2.43, "Sc–Ni": 2.68}, "neighbours": {"Sc": "3 Ni (1 at 2.68 and 2 at 2.88 Å), 10 Ga (4 at 2.85, 2 at 3.01 and 4 at 3.13 Å) and 2 Sc at 3.51 Å [2 more Ni at 3.44 Å]", "Ni": "6 Ga (2 at 2.43 and 4 at 2.47 Å) and 3 Sc (1 at 2.68 and 2 at 2.88 Å)", "Ga": "3 Ni (1 at 2.43 and 2 at 2.47 Å), 4 Ga (1 at 2.56, 1 at 2.70 and 2 at 3.00 Å) and 5 Sc (2 at 2.85, 1 at 3.01 and 2 at 3.13 Å)"}, "shortest_distances_of_other_pairs_Å": {"Ni–Ni": 3.87}, "lowest_mixture_of_other_formulas": [{"formula": "Sc3NiGa5", "space_group": "P-62m", "share_of_atoms": 0.614, "formation_energy_eV_per_atom": -0.721, "structure_is_by_analogy": true}, {"formula": "ScNi3Ga2", "space_group": "P6_3/mmc", "share_of_atoms": 0.273, "formation_energy_eV_per_atom": -0.555, "structure_is_from": "OQMD"}, {"formula": "Ni2Ga3", "space_group": "P-3m1", "share_of_atoms": 0.114, "formation_energy_eV_per_atom": -0.426, "structure_is_from": "the Materials Project"}], "energy_above_that_mixture_meV_per_atom": -44}, "measured": ["Measured at an unlisted temperature: a = 4.037 Å, b = 9.552 Å and c = 6.467 Å (Dopovidi Akademii Nauk Ukrains'koi RSR, Seriya B: Geologichni, Khimichni ta Biologichni Nauki, page 32, 1983; COD 1522446). The relaxed volume is 1.9% smaller. In the measured cell, the relaxed fractional coordinates put every atom within 0.10 Å of its measured place.", "Measured: volume 15.59 Å³/atom (diffraction)."], "notes_on_the_results": {"notes": ["The formation energy is relative to hcp Sc (ferromagnetic in r²SCAN, unlike the real metal; the moments lower it by about 40 meV per atom), ferromagnetic fcc Ni and α-Ga.", "The relaxed crystal is itself among the listed phases, one from the Materials Project, and the Materials Project or the COD lists a sample in its space group.", "No lower state came from starting with parallel or opposed spins."]}, "run_times": {"relaxation_and_ground_state": ["r²SCAN single point, 11 runs: from 15 s (8 atoms, 300 k-points, light settings) to 2.4 min (16 atoms, 144 k-points, spin-polarised, light settings) on 4 vCPUs, summing to 12 min.", "r²SCAN single point (16 atoms, 150 k-points, spin-polarised, light settings): 21 s on 16 vCPUs (AMD EPYC).", "r²SCAN relaxation (8 atoms, 288 k-points, 6 steps): 47 s on 4 vCPUs (AMD EPYC 9R45).", "r²SCAN single point with band energies (8 atoms, 360 k-points, bands at 330 k-points): 28 s on 4 vCPUs (Intel Xeon 6975P-C).", "Together these used 60 vCPU-minutes."]}}